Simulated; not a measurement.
{"material": "P4/nmm BiOCl(001) on I4₁/amd Mo₂N(001)", "what": "A dielectric film's permittivity, and the inverse capacitance of its ideal interface, calculated in r²SCAN+rVV10", "check_against_measurements": "The interface capacitance from this method failed its check against measurements, so it is only an ideal, abrupt interface's and shouldn't be taken for a real device's. On six measured capacitors it did worse than guessing, being about 60 m²/F too low for two of amorphous Al₂O₃, for which sapphire stood in, and from 7 too low to 9 too high for the others. The permittivities were far better than guessing, but also missed the bars that were set beforehand: the static one through a few crystals with soft modes, and the electronic one narrowly.", "cell": {"method": "Both lattices are from r²SCAN+rVV10 in VASP, and the electrode is strained to fit the film. This is the pair's smallest fit, whose faces needn't be those that would grow. The learned potential PET-MAD, with D3's dispersion, relaxed 32 placings and chose the endings and how the two lie. r²SCAN+rVV10 in our DFT code then relaxed the stack to 0.01 eV/Å, within any symmetry that it nearly had, and with the electrode's last 3 Å held where that potential left it. The DFT runs have no spin. It wasn't searched for unstable modes, and nothing tests whether the two would react.", "film": {"bulk_lattice_lengths_A": [3.893, 3.893, 7.352], "atoms": 150, "thickness_between_outer_atoms_A": 34.9, "plane_at_the_interface_before_relaxing": "5 Cl"}, "electrode": {"bulk_lattice_lengths_A": [4.255, 4.255, 7.913], "atoms": 72, "thickness_between_outer_atoms_A": 10.1, "plane_at_the_interface_before_relaxing": "8 Mo and 4 N", "strain_in_the_plane": "+2.3% and +2.3%"}, "shortest_distance_across": "2.61 Å, from the electrode's Mo to the film's Cl"}, "with_frozen_ions": {"method": "r²SCAN+rVV10, with electrons and then holes drawn in by a charged sheet over the film. The ions are frozen.", "program": "our DFT code", "no_value": "The gate changed the filling of the film's own levels by more than our limit, which is 2% of the added carriers, with both electrons and holes. That says nothing of a real stack's leakage, since this functional's gaps are too narrow and the levels may belong to the film's cut faces."}, "bulk_crystal": {"method": "The dielectric response of the film's bulk crystal in r²SCAN+rVV10, along the film's normal, at 0 K and in a fixed cell", "program": "our DFT code", "known_error": "Against measurements, the electronic value was 5% too high on average (41 crystals). The static one was a median of 5% off (43), but up to 60% too high where a mode is soft, and over three times too high in rutile.", "pressure_at_this_lattice_GPa": -0.1, "static_permittivity": 11.8, "electronic_permittivity": 4.77}, "structure": {"about": "As relaxed above. The first 150 atoms are the film's.", "cell_in_the_plane_A": [[3.893, 7.786], [-7.786, 3.893]], "symbols": "Cl Bi O O Bi Cl Cl Bi O O Bi Cl Cl Bi O O Bi Cl Cl Bi O O Bi Cl Cl Bi O O Bi Cl Cl Bi O O Bi Cl Cl Bi O O Bi Cl Cl Bi O O Bi Cl Cl Bi O O Bi Cl Cl Bi O O Bi Cl Cl Bi O O Bi Cl Cl Bi O O Bi Cl Cl Bi O O Bi Cl Cl Bi O O Bi Cl Cl Bi O O Bi Cl Cl Bi O O Bi Cl Cl Bi O O Bi Cl Cl Bi O O Bi Cl Cl Bi O O Bi Cl Cl Bi O O Bi Cl Cl Bi O O Bi Cl Cl Bi O O Bi Cl Cl Bi O O Bi Cl Cl Bi O O Bi Cl Cl Bi O O Bi Cl Mo N Mo Mo N Mo Mo N Mo Mo N Mo Mo N Mo Mo N Mo Mo N Mo Mo N Mo Mo N Mo Mo N Mo Mo N Mo Mo N Mo Mo N Mo Mo N Mo Mo N Mo Mo N Mo Mo N Mo Mo N Mo Mo N Mo Mo N Mo Mo N Mo Mo N Mo Mo N Mo Mo N Mo", "positions_A": "-1.52 4.12 53.16; -3.47 6.07 51.79; -3.47 4.12 50.54; -1.53 6.07 50.54; -1.53 4.12 49.29; -3.47 6.07 47.96; -1.53 4.12 45.76; -3.47 6.07 44.43; -3.47 4.12 43.18; -1.53 6.07 43.18; -1.53 4.12 41.93; -3.47 6.07 40.59; -1.53 4.12 38.39; -3.47 6.06 37.07; -3.47 4.12 35.82; -1.53 6.06 35.82; -1.53 4.12 34.57; -3.47 6.06 33.23; -1.53 4.12 31.03; -3.47 6.06 29.72; -3.47 4.12 28.46; -1.53 6.06 28.46; -1.53 4.12 27.22; -3.47 6.06 25.85; -1.53 4.11 23.65; -3.47 6.07 22.38; -3.47 4.13 21.11; -1.53 6.07 21.07; -1.52 4.11 19.89; -3.45 6.24 18.38; -1.53 8.01 53.16; -3.47 9.96 51.79; -3.47 8.01 50.54; -1.53 9.96 50.54; -1.53 8.01 49.29; -3.47 9.96 47.96; -1.53 8.01 45.76; -3.47 9.96 44.43; -3.47 8.01 43.18; -1.53 9.96 43.18; -1.53 8.01 41.93; -3.47 9.96 40.59; -1.53 8.01 38.39; -3.47 9.96 37.07; -3.47 8.01 35.82; -1.53 9.96 35.82; -1.53 8.01 34.57; -3.47 9.96 33.23; -1.53 8.01 31.03; -3.47 9.96 29.72; -3.47 8.01 28.46; -1.53 9.96 28.46; -1.53 8.01 27.22; -3.48 9.96 25.85; -1.52 8.03 23.64; -3.48 9.96 22.35; -3.47 8.02 21.08; -1.52 9.96 21.07; -1.53 8.01 19.87; -3.69 9.97 18.42; -5.42 4.12 53.16; 0.42 2.17 51.79; 0.42 0.23 50.54; -5.42 6.07 50.54; -5.42 4.12 49.29; 0.42 2.17 47.96; -5.42 4.12 45.76; 0.42 2.17 44.43; 0.42 0.23 43.18; -5.42 6.07 43.18; -5.42 4.12 41.93; 0.42 2.17 40.59; -5.42 4.12 38.39; 0.42 2.17 37.07; 0.42 0.23 35.82; -5.42 6.06 35.82; -5.42 4.12 34.57; 0.42 2.17 33.23; -5.42 4.12 31.03; 0.42 2.17 29.72; 0.42 0.22 28.46; -5.42 6.06 28.46; -5.42 4.12 27.22; 0.42 2.16 25.85; -5.41 4.10 23.65; 0.42 2.16 22.37; 4.31 8.00 21.07; -5.40 6.05 21.11; -5.39 4.13 19.90; 0.62 2.05 18.48; 2.37 4.12 53.16; 0.42 6.07 51.79; 0.42 4.12 50.54; 2.37 6.07 50.54; 2.37 4.12 49.29; 0.42 6.07 47.96; 2.37 4.12 45.76; 0.42 6.07 44.43; 0.42 4.12 43.18; 2.37 6.07 43.18; 2.37 4.12 41.93; 0.42 6.07 40.59; 2.37 4.12 38.39; 0.42 6.06 37.07; 0.42 4.12 35.82; 2.37 6.06 35.82; 2.37 4.12 34.57; 0.42 6.06 33.23; 2.37 4.12 31.03; 0.42 6.06 29.72; 0.42 4.12 28.46; 2.37 6.06 28.46; 2.37 4.12 27.22; 0.42 6.06 25.85; 2.36 4.12 23.65; 0.42 6.05 22.36; 0.42 4.09 21.12; 2.34 6.06 21.08; -5.43 8.00 19.87; 0.32 5.75 18.38; 2.37 8.02 53.16; 0.42 9.96 51.79; 0.42 8.01 50.54; -1.53 2.17 50.54; 2.37 8.01 49.29; 0.42 9.96 47.96; 2.37 8.01 45.76; 0.42 9.96 44.43; 0.42 8.01 43.18; -1.53 2.17 43.18; 2.37 8.01 41.93; 0.42 9.96 40.59; 2.37 8.01 38.39; 0.42 9.96 37.07; 0.42 8.01 35.82; -1.53 2.17 35.82; 2.37 8.01 34.57; 0.42 9.96 33.23; 2.37 8.01 31.03; 0.42 9.96 29.72; 0.42 8.01 28.46; -1.53 2.17 28.46; 2.37 8.01 27.22; 0.42 9.95 25.85; 2.35 8.00 23.64; -3.47 2.17 22.37; 0.41 8.01 21.05; -1.52 2.15 21.08; 2.35 8.01 19.87; -3.38 2.51 18.22; 1.20 6.76 6.25; -0.75 7.72 6.00; -7.42 3.77 6.34; 0.30 4.78 7.98; 1.28 6.71 8.21; -4.59 9.65 8.13; -1.67 5.74 9.95; 0.27 4.79 10.08; 1.22 6.75 10.29; -0.74 7.72 11.81; -1.68 5.76 12.03; -1.62 0.90 12.16; 1.21 6.73 13.86; -0.75 7.72 13.85; -7.44 3.76 14.17; 0.35 4.91 15.78; 1.36 6.74 15.92; -4.33 9.58 15.92; -0.75 2.87 6.25; -2.69 3.83 6.00; -5.47 7.66 6.34; -1.65 0.88 7.98; -0.67 2.82 8.21; -6.54 5.76 8.13; -3.60 1.87 9.93; -1.68 0.90 10.08; -0.75 2.87 10.28; -2.71 3.85 11.83; -3.62 1.87 12.00; 0.30 4.74 12.15; -0.67 2.87 13.97; -2.59 3.81 13.87; -5.51 7.69 14.21; -1.68 0.80 15.66; -0.74 2.86 16.06; 1.08 1.91 15.92; -2.69 8.71 6.25; -4.64 9.67 6.00; -3.53 1.82 6.34; -3.60 6.72 7.98; -2.61 8.66 8.21; -0.70 7.70 8.13; -5.55 7.71 9.99; -3.63 6.74 10.08; -2.71 8.71 10.27; -4.63 9.67 11.84; -5.56 7.71 12.08; -5.56 2.81 12.15; -2.68 8.69 13.98; -4.65 9.66 13.90; -3.56 1.84 14.10; -3.59 6.60 15.78; -2.49 8.62 16.08; -0.67 7.71 15.82; -4.64 4.81 6.25; -6.59 5.78 6.00; -1.58 5.72 6.34; -5.54 2.83 7.98; -4.56 4.77 8.21; -2.64 3.81 8.13; -7.50 3.80 9.97; -5.57 2.84 10.08; -4.63 4.81 10.29; -6.58 5.78 11.84; -7.51 3.81 12.06; -3.60 6.75 12.15; -4.60 4.80 13.92; -6.49 5.74 13.89; -1.62 5.71 14.15; -5.46 2.87 15.70; -4.60 4.75 15.99; -2.62 3.66 15.86"}, "run_times": ["structure search with the learned potential PET-MAD and D3 (222 atoms): 416 s on 16 vCPUs (AMD EPYC).", "r²SCAN+rVV10 relaxation of the stack in our DFT code (222 atoms): 1,257 s on 32 vCPUs (AMD EPYC).", "r²SCAN+rVV10 gating of the stack with frozen ions in our DFT code, 2 runs (222 atoms): 1,069 to 1,158 s each on 32 vCPUs (AMD EPYC).", "r²SCAN+rVV10 dielectric response of the bulk crystal in our DFT code (6 atoms): 39 s on 16 vCPUs (AMD EPYC)."]}